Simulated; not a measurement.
{"formula": "CsRbVSe3", "space_group": "C2/m", "property": "orbital make-up of the electronic states", "method": {"name": "r²SCAN+rVV10, with Löwdin's projections of the states", "program": "our DFT code", "known_error": "In our tests on 61 crystals, our DFT code and VASP agreed within 0.05 eV on a centre and 1 point on a share nine times in ten, but another choice of orbitals often changes a share by 10 to 60% of itself, and typically moves a centre by 0.1 eV, or by 0.3 for an early metal's d and 0.7 for a metal's p."}, "notes": ["Our DFT code projects the states on free atoms' orbitals, made orthogonal by Löwdin's method, and our own script averages over energy, so counts and shares are approximate.", "A shell's centre is the mean energy of the middle 80% of its filled states, over all its element's atoms, and its marks are the means around their 10% and 90% points. Its count includes its share of the bonds, so a formally empty shell has one too.", "Energies are from the valence-band top, and states are counted down to −17 eV. A shell may have gaps between its marks, so its centre is a mean and needn't be a level. Weight in a distant band can pull a mark far out, and the centre too.", "The shares of the highest filled and the lowest empty state are means over any states that are degenerate with them. Those within 0.3 eV can differ, since a flatter band nearby can outweigh that state.", "The rest of the states lies in shells that aren't named, such as most elements' outer s, or in no orbital, as between the atoms. Most metals' empty p shells aren't projected on, so their neighbours' counts and shares take in part of that weight.", "The empty d shell of Cs isn't projected on, so the other atoms' shares take in part of that weight.", "These states are calculated without spin–orbit coupling, which would split Cs 5p, Rb 4p and Se 4p.", "The remaining notes are on the crystal's structure and ground state.", "Without a U, the gap in r²SCAN+rVV10 of a compound with moments on an open d shell can be several times too narrow.", "r²SCAN+rVV10 can choose the wrong magnetic order, or give one to a crystal that really has none."], "values": {"filled_shells": {"Cs 5p": {"electrons_per_atom": 6.0, "centre_eV": -8.57, "lower_mark_eV": -8.7, "upper_mark_eV": -8.5}, "Rb 4p": {"electrons_per_atom": 6.0, "centre_eV": -11.08, "lower_mark_eV": -11.3, "upper_mark_eV": -11.0}, "V 3d": {"electrons_per_atom": 3.8, "centre_eV": -2.19, "lower_mark_eV": -4.5, "upper_mark_eV": -0.1}, "Se 4p": {"electrons_per_atom": 4.8, "centre_eV": -2.34, "lower_mark_eV": -3.5, "upper_mark_eV": -1.1}}, "shares_within_0.3_eV_of_the_valence_band_top_percent": {"V 3d": 80, "Se 4p": 14, "the rest": 6}, "shares_within_0.3_eV_of_the_conduction_band_bottom_percent": {"V 3d": 71, "Se 4p": 24, "the rest": 5}, "shares_of_the_highest_filled_state_percent": {"V 3d": 79, "Se 4p": 14, "the rest": 6}, "shares_of_the_lowest_empty_state_percent": {"V 3d": 71, "Se 4p": 22, "the rest": 7}}, "structure": {"cell": {"a": 13.909, "b": 7.296, "c": 10.139, "beta": 126.08}, "sites": [["Cs", "4i", 0.2065, 0, 0.8219], ["Rb", "4i", 0.4159, 0, 0.6446], ["V", "4i", 0.1096, 0, 0.1704], ["Se", "4g", 0, 0.2538, 0], ["Se", "4i", 0.1099, 0, 0.3943], ["Se", "4i", 0.2975, 0, 0.2379]], "relaxed_in": "r²SCAN+rVV10", "starting_structure": "a calculated one from the Open Quantum Materials Database"}, "ground_state": {"method": "r²SCAN+rVV10", "program": "our DFT code", "energy_above_hull_meV_per_atom": 9, "magnetic_order": "antiferromagnetic"}, "notes_on_the_results": {"notes": ["The highest energy at which Cs 5p holds most of the states is −8.46 eV, and the next band begins 4.15 eV above that. The highest energy at which Rb 4p holds most of the states is −10.91 eV, and the next band begins 2.15 eV above that."]}, "run_times": {"this_property": ["Our DFT code, r²SCAN+rVV10 single point with density of states (24 atoms, 48 k-points, 245-point k-mesh for the density of states, spin-polarised): 6.7 min on 16 vCPUs (AMD EPYC)."]}}